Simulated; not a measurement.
{"series": "Gases splitting across Si–H in hydrogenated amorphous silicon carbide (SiC:H) with 42% H", "what_changes": "the gas", "about": "These values are gathered from the members' own records, and the series may have further members that aren't given here. A pair of members is compared in the methods that have both. The methods disagree on it if two put it in opposite orders, each by more than any stated margin, and it's otherwise too close to tell if one is within that margin. Signs are counted likewise. A percentage is null where the mean size is within the margin. Agreement between methods doesn't show that they're right.", "quantities": [{"quantity": "the lowest top over the free gas, in eV", "methods_and_checks": ["Plane-wave PAW DFT in VASP 6.6.1, at Γ, in periodic amorphous cells with no surface, which a learned potential quenched or annealed and DFT relaxed. The learned potential PET-MAD searched the bonds, and r²SCAN+rVV10 repeated a few. The other methods are single points at its structures. A molecule H–Y splits across a bond M–X, to give M–Y and X–H. It reacts, with no second one to help it, and energies have no zero-point term. A top is a path's highest saddle, and its barrier counts from the lowest minimum found before it, inside the film. A lowest value is among the few bonds that DFT repeated, and a typical one is a mean over about three near the potential's median. Energies over the free gas include the strain of making room in a cell of fixed volume, which a surface would spare, and which can outweigh the bonds' own energies in a dense film or for a large molecule. At a metal, Y usually ends among several cations, of which M is only one and needn't be the nearest, so a film's different bonds can give much the same products. In a silicate X may have no second Si, so that the reaction there cuts no bridge between two Si. These reactions missed our thin check against measurements: the lowest energies of reaction were about 1.1 eV (530%) too low, the measured ones lay between our lowest and typical ones, and one of three orders was wrong. In small molecules all four functionals put such tops about 0.2 eV (15%) under CCSD(T)'s, so their agreement doesn't bound the error. A typical value is also unsure by about 0.2 eV (11 to 27%), from the choice of bonds. In films with a metal, a harder search moved values by up to 0.4 eV (about half their size), and a large molecule's typical ones by far more."], "members": [{"member": "H₂", "r²SCAN+rVV10": 2.26, "r²SCAN": 2.37, "rev-vdW-DF2": 2.26, "PBE0-D3(BJ)": 2.28}, {"member": "NH₃", "r²SCAN+rVV10": 1.03, "r²SCAN": 1.3, "rev-vdW-DF2": 1.07, "PBE0-D3(BJ)": 1.03}, {"member": "H₂O", "r²SCAN+rVV10": 1.15, "r²SCAN": 1.37, "rev-vdW-DF2": 1.19, "PBE0-D3(BJ)": 1.29}, {"member": "CH₃OH", "r²SCAN+rVV10": 1.08, "r²SCAN": 1.48, "rev-vdW-DF2": 1.11, "PBE0-D3(BJ)": 1.13}, {"member": "HF", "r²SCAN+rVV10": 0.76, "r²SCAN": 0.91, "rev-vdW-DF2": 0.77, "PBE0-D3(BJ)": 0.95}, {"member": "H₂S", "r²SCAN+rVV10": 1.46, "r²SCAN": 1.82, "rev-vdW-DF2": 1.41, "PBE0-D3(BJ)": 1.41}, {"member": "HCl", "r²SCAN+rVV10": 0.69, "r²SCAN": 0.99, "rev-vdW-DF2": 0.67, "PBE0-D3(BJ)": 0.7}, {"member": "HBr", "note": "Of the 6 bonds studied, the molecule gives its H to M first at 1.", "r²SCAN+rVV10": 0.43, "r²SCAN": 0.78, "rev-vdW-DF2": 0.39, "PBE0-D3(BJ)": 0.4}], "agreement": {"margin": 0.1, "all methods": {"on_each_member's_sign": {"agree": 8, "disagree": 0}, "on_each_pair's_order": {"agree": 23, "disagree": 1, "too_close_to_tell": 4}}, "r²SCAN against r²SCAN+rVV10": {"on_each_member's_sign": {"agree": 8, "disagree": 0}, "on_each_pair's_order": {"agree": 24, "disagree": 0, "too_close_to_tell": 4}, "mean_difference": 0.27, "mean_absolute_difference_as_percent_of_the_mean_size": 24.4, "mean_absolute_difference_in_changes_between_members_as_percent_of_their_mean_size": 19.6}, "rev-vdW-DF2 against r²SCAN+rVV10": {"on_each_member's_sign": {"agree": 8, "disagree": 0}, "on_each_pair's_order": {"agree": 25, "disagree": 0, "too_close_to_tell": 3}, "mean_difference": 0.00125, "mean_absolute_difference_as_percent_of_the_mean_size": 2.6, "mean_absolute_difference_in_changes_between_members_as_percent_of_their_mean_size": 6.7}, "PBE0-D3(BJ) against r²SCAN+rVV10": {"on_each_member's_sign": {"agree": 8, "disagree": 0}, "on_each_pair's_order": {"agree": 24, "disagree": 0, "too_close_to_tell": 4}, "mean_difference": 0.0412, "mean_absolute_difference_as_percent_of_the_mean_size": 5.5, "mean_absolute_difference_in_changes_between_members_as_percent_of_their_mean_size": 15.0}}}, {"quantity": "the barrier at the bond with the lowest top, in eV", "methods_and_checks": ["Plane-wave PAW DFT in VASP 6.6.1, at Γ, in periodic amorphous cells with no surface, which a learned potential quenched or annealed and DFT relaxed. The learned potential PET-MAD searched the bonds, and r²SCAN+rVV10 repeated a few. The other methods are single points at its structures. A molecule H–Y splits across a bond M–X, to give M–Y and X–H. It reacts, with no second one to help it, and energies have no zero-point term. A top is a path's highest saddle, and its barrier counts from the lowest minimum found before it, inside the film. A lowest value is among the few bonds that DFT repeated, and a typical one is a mean over about three near the potential's median. Energies over the free gas include the strain of making room in a cell of fixed volume, which a surface would spare, and which can outweigh the bonds' own energies in a dense film or for a large molecule. At a metal, Y usually ends among several cations, of which M is only one and needn't be the nearest, so a film's different bonds can give much the same products. In a silicate X may have no second Si, so that the reaction there cuts no bridge between two Si. These reactions missed our thin check against measurements: the lowest energies of reaction were about 1.1 eV (530%) too low, the measured ones lay between our lowest and typical ones, and one of three orders was wrong. In small molecules all four functionals put such tops about 0.2 eV (15%) under CCSD(T)'s, so their agreement doesn't bound the error. A typical value is also unsure by about 0.2 eV (11 to 27%), from the choice of bonds. In films with a metal, a harder search moved values by up to 0.4 eV (about half their size), and a large molecule's typical ones by far more."], "members": [{"member": "H₂", "r²SCAN+rVV10": 2.29, "r²SCAN": 2.3, "rev-vdW-DF2": 2.27, "PBE0-D3(BJ)": 2.35}, {"member": "NH₃", "r²SCAN+rVV10": 1.4, "r²SCAN": 1.42, "rev-vdW-DF2": 1.38, "PBE0-D3(BJ)": 1.4}, {"member": "H₂O", "r²SCAN+rVV10": 1.44, "r²SCAN": 1.44, "rev-vdW-DF2": 1.35, "PBE0-D3(BJ)": 1.5}, {"member": "CH₃OH", "r²SCAN+rVV10": 1.57, "r²SCAN": 1.59, "rev-vdW-DF2": 1.53, "PBE0-D3(BJ)": 1.58}, {"member": "HF", "r²SCAN+rVV10": 1.18, "r²SCAN": 1.19, "rev-vdW-DF2": 1.12, "PBE0-D3(BJ)": 1.28}, {"member": "H₂S", "r²SCAN+rVV10": 1.48, "r²SCAN": 1.5, "rev-vdW-DF2": 1.38, "PBE0-D3(BJ)": 1.54}, {"member": "HCl", "r²SCAN+rVV10": 0.64, "r²SCAN": 0.65, "rev-vdW-DF2": 0.56, "PBE0-D3(BJ)": 0.71}, {"member": "HBr", "note": "Of the 6 bonds studied, the molecule gives its H to M first at 1.", "r²SCAN+rVV10": 0.72, "r²SCAN": 0.74, "rev-vdW-DF2": 0.66, "PBE0-D3(BJ)": 0.76}], "agreement": {"margin": 0.1, "all methods": {"on_each_member's_sign": {"agree": 8, "disagree": 0}, "on_each_pair's_order": {"agree": 22, "disagree": 0, "too_close_to_tell": 6}}, "r²SCAN against r²SCAN+rVV10": {"on_each_member's_sign": {"agree": 8, "disagree": 0}, "on_each_pair's_order": {"agree": 23, "disagree": 0, "too_close_to_tell": 5}, "mean_difference": 0.0137, "mean_absolute_difference_as_percent_of_the_mean_size": 1.0, "mean_absolute_difference_in_changes_between_members_as_percent_of_their_mean_size": 1.4}, "rev-vdW-DF2 against r²SCAN+rVV10": {"on_each_member's_sign": {"agree": 8, "disagree": 0}, "on_each_pair's_order": {"agree": 23, "disagree": 0, "too_close_to_tell": 5}, "mean_difference": -0.0587, "mean_absolute_difference_as_percent_of_the_mean_size": 4.4, "mean_absolute_difference_in_changes_between_members_as_percent_of_their_mean_size": 6.2}, "PBE0-D3(BJ) against r²SCAN+rVV10": {"on_each_member's_sign": {"agree": 8, "disagree": 0}, "on_each_pair's_order": {"agree": 22, "disagree": 0, "too_close_to_tell": 6}, "mean_difference": 0.05, "mean_absolute_difference_as_percent_of_the_mean_size": 3.7, "mean_absolute_difference_in_changes_between_members_as_percent_of_their_mean_size": 6.3}}}, {"quantity": "the lowest energy of reaction, in eV", "methods_and_checks": ["Plane-wave PAW DFT in VASP 6.6.1, at Γ, in periodic amorphous cells with no surface, which a learned potential quenched or annealed and DFT relaxed. The learned potential PET-MAD searched the bonds, and r²SCAN+rVV10 repeated a few. The other methods are single points at its structures. A molecule H–Y splits across a bond M–X, to give M–Y and X–H. It reacts, with no second one to help it, and energies have no zero-point term. A top is a path's highest saddle, and its barrier counts from the lowest minimum found before it, inside the film. A lowest value is among the few bonds that DFT repeated, and a typical one is a mean over about three near the potential's median. Energies over the free gas include the strain of making room in a cell of fixed volume, which a surface would spare, and which can outweigh the bonds' own energies in a dense film or for a large molecule. At a metal, Y usually ends among several cations, of which M is only one and needn't be the nearest, so a film's different bonds can give much the same products. In a silicate X may have no second Si, so that the reaction there cuts no bridge between two Si. These reactions missed our thin check against measurements: the lowest energies of reaction were about 1.1 eV (530%) too low, the measured ones lay between our lowest and typical ones, and one of three orders was wrong. In small molecules all four functionals put such tops about 0.2 eV (15%) under CCSD(T)'s, so their agreement doesn't bound the error. A typical value is also unsure by about 0.2 eV (11 to 27%), from the choice of bonds. In films with a metal, a harder search moved values by up to 0.4 eV (about half their size), and a large molecule's typical ones by far more."], "members": [{"member": "H₂", "note": "This is an exchange, so its energy is only that of the film's ending in another form.", "r²SCAN+rVV10": 0.0, "r²SCAN": 0.0, "rev-vdW-DF2": 0.0, "PBE0-D3(BJ)": 0.0}, {"member": "NH₃", "r²SCAN+rVV10": -0.46, "r²SCAN": -0.3, "rev-vdW-DF2": -0.4, "PBE0-D3(BJ)": -0.39}, {"member": "H₂O", "r²SCAN+rVV10": -1.06, "r²SCAN": -0.97, "rev-vdW-DF2": -0.97, "PBE0-D3(BJ)": -0.9}, {"member": "CH₃OH", "r²SCAN+rVV10": -1.08, "r²SCAN": -0.78, "rev-vdW-DF2": -0.99, "PBE0-D3(BJ)": -0.91}, {"member": "HF", "r²SCAN+rVV10": -1.56, "r²SCAN": -1.52, "rev-vdW-DF2": -1.44, "PBE0-D3(BJ)": -1.34}, {"member": "H₂S", "r²SCAN+rVV10": -0.75, "r²SCAN": -0.48, "rev-vdW-DF2": -0.75, "PBE0-D3(BJ)": -0.79}, {"member": "HCl", "r²SCAN+rVV10": -1.11, "r²SCAN": -0.91, "rev-vdW-DF2": -1.09, "PBE0-D3(BJ)": -1.07}, {"member": "HBr", "r²SCAN+rVV10": -1.07, "r²SCAN": -0.81, "rev-vdW-DF2": -1.07, "PBE0-D3(BJ)": -1.11}], "agreement": {"margin": 0.1, "all methods": {"on_each_member's_sign": {"agree": 7, "disagree": 0, "too_close_to_tell": 1}, "on_each_pair's_order": {"agree": 22, "disagree": 1, "too_close_to_tell": 5}}, "r²SCAN against r²SCAN+rVV10": {"on_each_member's_sign": {"agree": 7, "disagree": 0, "too_close_to_tell": 1}, "on_each_pair's_order": {"agree": 22, "disagree": 0, "too_close_to_tell": 6}, "mean_difference": 0.165, "mean_absolute_difference_as_percent_of_the_mean_size": 18.6, "mean_absolute_difference_in_changes_between_members_as_percent_of_their_mean_size": 25.0}, "rev-vdW-DF2 against r²SCAN+rVV10": {"on_each_member's_sign": {"agree": 7, "disagree": 0, "too_close_to_tell": 1}, "on_each_pair's_order": {"agree": 22, "disagree": 0, "too_close_to_tell": 6}, "mean_difference": 0.0475, "mean_absolute_difference_as_percent_of_the_mean_size": 5.4, "mean_absolute_difference_in_changes_between_members_as_percent_of_their_mean_size": 10.5}, "PBE0-D3(BJ) against r²SCAN+rVV10": {"on_each_member's_sign": {"agree": 7, "disagree": 0, "too_close_to_tell": 1}, "on_each_pair's_order": {"agree": 22, "disagree": 0, "too_close_to_tell": 6}, "mean_difference": 0.0725, "mean_absolute_difference_as_percent_of_the_mean_size": 10.4, "mean_absolute_difference_in_changes_between_members_as_percent_of_their_mean_size": 22.3}}}, {"quantity": "a typical top over the free gas, in eV", "methods_and_checks": ["Plane-wave PAW DFT in VASP 6.6.1, at Γ, in periodic amorphous cells with no surface, which a learned potential quenched or annealed and DFT relaxed. The learned potential PET-MAD searched the bonds, and r²SCAN+rVV10 repeated a few. The other methods are single points at its structures. A molecule H–Y splits across a bond M–X, to give M–Y and X–H. It reacts, with no second one to help it, and energies have no zero-point term. A top is a path's highest saddle, and its barrier counts from the lowest minimum found before it, inside the film. A lowest value is among the few bonds that DFT repeated, and a typical one is a mean over about three near the potential's median. Energies over the free gas include the strain of making room in a cell of fixed volume, which a surface would spare, and which can outweigh the bonds' own energies in a dense film or for a large molecule. At a metal, Y usually ends among several cations, of which M is only one and needn't be the nearest, so a film's different bonds can give much the same products. In a silicate X may have no second Si, so that the reaction there cuts no bridge between two Si. These reactions missed our thin check against measurements: the lowest energies of reaction were about 1.1 eV (530%) too low, the measured ones lay between our lowest and typical ones, and one of three orders was wrong. In small molecules all four functionals put such tops about 0.2 eV (15%) under CCSD(T)'s, so their agreement doesn't bound the error. A typical value is also unsure by about 0.2 eV (11 to 27%), from the choice of bonds. In films with a metal, a harder search moved values by up to 0.4 eV (about half their size), and a large molecule's typical ones by far more."], "members": [{"member": "H₂", "note": "It's over 3 bonds.", "r²SCAN+rVV10": 2.68, "r²SCAN": 2.78, "rev-vdW-DF2": 2.69, "PBE0-D3(BJ)": 2.64}, {"member": "NH₃", "note": "It's over 3 bonds. A doubt at one of them: The path's stretches weren't all joined by saddles' own descents, so it may have a further hump.", "r²SCAN+rVV10": 2.01, "r²SCAN": 2.28, "rev-vdW-DF2": 2.03, "PBE0-D3(BJ)": 1.92}, {"member": "H₂O", "note": "It's over 3 bonds.", "r²SCAN+rVV10": 2.01, "r²SCAN": 2.24, "rev-vdW-DF2": 2.04, "PBE0-D3(BJ)": 2.09}, {"member": "CH₃OH", "note": "It's over 3 bonds.", "r²SCAN+rVV10": 2.49, "r²SCAN": 2.92, "rev-vdW-DF2": 2.5, "PBE0-D3(BJ)": 2.5}, {"member": "HF", "note": "It's over 3 bonds.", "r²SCAN+rVV10": 1.31, "r²SCAN": 1.48, "rev-vdW-DF2": 1.31, "PBE0-D3(BJ)": 1.47}, {"member": "H₂S", "note": "It's over 3 bonds.", "r²SCAN+rVV10": 2.5, "r²SCAN": 2.88, "rev-vdW-DF2": 2.36, "PBE0-D3(BJ)": 2.35}, {"member": "HCl", "note": "It's over 3 bonds.", "r²SCAN+rVV10": 1.69, "r²SCAN": 2.01, "rev-vdW-DF2": 1.62, "PBE0-D3(BJ)": 1.65}, {"member": "HBr", "note": "It's over 2 bonds. Of the 3 typical bonds studied, the molecule gives its H to M first at 1.", "r²SCAN+rVV10": 1.62, "r²SCAN": 1.99, "rev-vdW-DF2": 1.54, "PBE0-D3(BJ)": 1.46}], "agreement": {"margin": 0.1, "all methods": {"on_each_member's_sign": {"agree": 8, "disagree": 0}, "on_each_pair's_order": {"agree": 22, "disagree": 1, "too_close_to_tell": 5}}, "r²SCAN against r²SCAN+rVV10": {"on_each_member's_sign": {"agree": 8, "disagree": 0}, "on_each_pair's_order": {"agree": 23, "disagree": 1, "too_close_to_tell": 4}, "mean_difference": 0.284, "mean_absolute_difference_as_percent_of_the_mean_size": 13.9, "mean_absolute_difference_in_changes_between_members_as_percent_of_their_mean_size": 23.4}, "rev-vdW-DF2 against r²SCAN+rVV10": {"on_each_member's_sign": {"agree": 8, "disagree": 0}, "on_each_pair's_order": {"agree": 25, "disagree": 0, "too_close_to_tell": 3}, "mean_difference": -0.0275, "mean_absolute_difference_as_percent_of_the_mean_size": 2.2, "mean_absolute_difference_in_changes_between_members_as_percent_of_their_mean_size": 11.8}, "PBE0-D3(BJ) against r²SCAN+rVV10": {"on_each_member's_sign": {"agree": 8, "disagree": 0}, "on_each_pair's_order": {"agree": 24, "disagree": 0, "too_close_to_tell": 4}, "mean_difference": -0.0288, "mean_absolute_difference_as_percent_of_the_mean_size": 4.5, "mean_absolute_difference_in_changes_between_members_as_percent_of_their_mean_size": 22.5}}}, {"quantity": "a typical barrier, in eV", "methods_and_checks": ["Plane-wave PAW DFT in VASP 6.6.1, at Γ, in periodic amorphous cells with no surface, which a learned potential quenched or annealed and DFT relaxed. The learned potential PET-MAD searched the bonds, and r²SCAN+rVV10 repeated a few. The other methods are single points at its structures. A molecule H–Y splits across a bond M–X, to give M–Y and X–H. It reacts, with no second one to help it, and energies have no zero-point term. A top is a path's highest saddle, and its barrier counts from the lowest minimum found before it, inside the film. A lowest value is among the few bonds that DFT repeated, and a typical one is a mean over about three near the potential's median. Energies over the free gas include the strain of making room in a cell of fixed volume, which a surface would spare, and which can outweigh the bonds' own energies in a dense film or for a large molecule. At a metal, Y usually ends among several cations, of which M is only one and needn't be the nearest, so a film's different bonds can give much the same products. In a silicate X may have no second Si, so that the reaction there cuts no bridge between two Si. These reactions missed our thin check against measurements: the lowest energies of reaction were about 1.1 eV (530%) too low, the measured ones lay between our lowest and typical ones, and one of three orders was wrong. In small molecules all four functionals put such tops about 0.2 eV (15%) under CCSD(T)'s, so their agreement doesn't bound the error. A typical value is also unsure by about 0.2 eV (11 to 27%), from the choice of bonds. In films with a metal, a harder search moved values by up to 0.4 eV (about half their size), and a large molecule's typical ones by far more."], "members": [{"member": "H₂", "note": "It's over 3 bonds.", "r²SCAN+rVV10": 2.53, "r²SCAN": 2.54, "rev-vdW-DF2": 2.52, "PBE0-D3(BJ)": 2.56}, {"member": "NH₃", "note": "It's over 3 bonds. A doubt at one of them: The path's stretches weren't all joined by saddles' own descents, so it may have a further hump.", "r²SCAN+rVV10": 2.16, "r²SCAN": 2.17, "rev-vdW-DF2": 2.08, "PBE0-D3(BJ)": 2.07}, {"member": "H₂O", "note": "It's over 3 bonds.", "r²SCAN+rVV10": 2.32, "r²SCAN": 2.33, "rev-vdW-DF2": 2.24, "PBE0-D3(BJ)": 2.34}, {"member": "CH₃OH", "note": "It's over 3 bonds.", "r²SCAN+rVV10": 2.3, "r²SCAN": 2.3, "rev-vdW-DF2": 2.17, "PBE0-D3(BJ)": 2.31}, {"member": "HF", "note": "It's over 3 bonds.", "r²SCAN+rVV10": 1.7, "r²SCAN": 1.72, "rev-vdW-DF2": 1.62, "PBE0-D3(BJ)": 1.77}, {"member": "H₂S", "note": "It's over 3 bonds.", "r²SCAN+rVV10": 2.44, "r²SCAN": 2.46, "rev-vdW-DF2": 2.25, "PBE0-D3(BJ)": 2.44}, {"member": "HCl", "note": "It's over 3 bonds.", "r²SCAN+rVV10": 1.57, "r²SCAN": 1.59, "rev-vdW-DF2": 1.43, "PBE0-D3(BJ)": 1.59}, {"member": "HBr", "note": "It's over 2 bonds. Of the 3 typical bonds studied, the molecule gives its H to M first at 1.", "r²SCAN+rVV10": 1.3, "r²SCAN": 1.31, "rev-vdW-DF2": 1.17, "PBE0-D3(BJ)": 1.27}], "agreement": {"margin": 0.1, "all methods": {"on_each_member's_sign": {"agree": 8, "disagree": 0}, "on_each_pair's_order": {"agree": 23, "disagree": 0, "too_close_to_tell": 5}}, "r²SCAN against r²SCAN+rVV10": {"on_each_member's_sign": {"agree": 8, "disagree": 0}, "on_each_pair's_order": {"agree": 26, "disagree": 0, "too_close_to_tell": 2}, "mean_difference": 0.0125, "mean_absolute_difference_as_percent_of_the_mean_size": 0.6, "mean_absolute_difference_in_changes_between_members_as_percent_of_their_mean_size": 1.5}, "rev-vdW-DF2 against r²SCAN+rVV10": {"on_each_member's_sign": {"agree": 8, "disagree": 0}, "on_each_pair's_order": {"agree": 23, "disagree": 0, "too_close_to_tell": 5}, "mean_difference": -0.105, "mean_absolute_difference_as_percent_of_the_mean_size": 5.1, "mean_absolute_difference_in_changes_between_members_as_percent_of_their_mean_size": 11.8}, "PBE0-D3(BJ) against r²SCAN+rVV10": {"on_each_member's_sign": {"agree": 8, "disagree": 0}, "on_each_pair's_order": {"agree": 25, "disagree": 0, "too_close_to_tell": 3}, "mean_difference": 0.00375, "mean_absolute_difference_as_percent_of_the_mean_size": 1.7, "mean_absolute_difference_in_changes_between_members_as_percent_of_their_mean_size": 10.0}}}, {"quantity": "a typical energy of reaction, in eV", "methods_and_checks": ["Plane-wave PAW DFT in VASP 6.6.1, at Γ, in periodic amorphous cells with no surface, which a learned potential quenched or annealed and DFT relaxed. The learned potential PET-MAD searched the bonds, and r²SCAN+rVV10 repeated a few. The other methods are single points at its structures. A molecule H–Y splits across a bond M–X, to give M–Y and X–H. It reacts, with no second one to help it, and energies have no zero-point term. A top is a path's highest saddle, and its barrier counts from the lowest minimum found before it, inside the film. A lowest value is among the few bonds that DFT repeated, and a typical one is a mean over about three near the potential's median. Energies over the free gas include the strain of making room in a cell of fixed volume, which a surface would spare, and which can outweigh the bonds' own energies in a dense film or for a large molecule. At a metal, Y usually ends among several cations, of which M is only one and needn't be the nearest, so a film's different bonds can give much the same products. In a silicate X may have no second Si, so that the reaction there cuts no bridge between two Si. These reactions missed our thin check against measurements: the lowest energies of reaction were about 1.1 eV (530%) too low, the measured ones lay between our lowest and typical ones, and one of three orders was wrong. In small molecules all four functionals put such tops about 0.2 eV (15%) under CCSD(T)'s, so their agreement doesn't bound the error. A typical value is also unsure by about 0.2 eV (11 to 27%), from the choice of bonds. In films with a metal, a harder search moved values by up to 0.4 eV (about half their size), and a large molecule's typical ones by far more."], "members": [{"member": "H₂", "note": "It's over 3 bonds. This is an exchange, so its energy is only that of the film's ending in another form.", "r²SCAN+rVV10": 0.0, "r²SCAN": 0.0, "rev-vdW-DF2": 0.0, "PBE0-D3(BJ)": 0.0}, {"member": "NH₃", "note": "It's over 3 bonds.", "r²SCAN+rVV10": 0.01, "r²SCAN": 0.17, "rev-vdW-DF2": 0.07, "PBE0-D3(BJ)": 0.06}, {"member": "H₂O", "note": "It's over 3 bonds.", "r²SCAN+rVV10": -0.78, "r²SCAN": -0.67, "rev-vdW-DF2": -0.68, "PBE0-D3(BJ)": -0.61}, {"member": "CH₃OH", "note": "It's over 3 bonds.", "r²SCAN+rVV10": -0.06, "r²SCAN": 0.27, "rev-vdW-DF2": 0.06, "PBE0-D3(BJ)": 0.02}, {"member": "HF", "note": "It's over 3 bonds.", "r²SCAN+rVV10": -1.36, "r²SCAN": -1.3, "rev-vdW-DF2": -1.23, "PBE0-D3(BJ)": -1.11}, {"member": "H₂S", "note": "It's over 3 bonds.", "r²SCAN+rVV10": 0.38, "r²SCAN": 0.65, "rev-vdW-DF2": 0.32, "PBE0-D3(BJ)": 0.23}, {"member": "HCl", "note": "It's over 3 bonds.", "r²SCAN+rVV10": -0.31, "r²SCAN": -0.1, "rev-vdW-DF2": -0.31, "PBE0-D3(BJ)": -0.33}, {"member": "HBr", "note": "It's over 3 bonds.", "r²SCAN+rVV10": -0.14, "r²SCAN": 0.12, "rev-vdW-DF2": -0.17, "PBE0-D3(BJ)": -0.25}], "agreement": {"margin": 0.1, "all methods": {"on_each_member's_sign": {"agree": 3, "disagree": 1, "too_close_to_tell": 4}, "on_each_pair's_order": {"agree": 20, "disagree": 1, "too_close_to_tell": 7}}, "r²SCAN against r²SCAN+rVV10": {"on_each_member's_sign": {"agree": 3, "disagree": 1, "too_close_to_tell": 4}, "on_each_pair's_order": {"agree": 21, "disagree": 1, "too_close_to_tell": 6}, "mean_difference": 0.175, "mean_absolute_difference_as_percent_of_the_mean_size": 46.1, "mean_absolute_difference_in_changes_between_members_as_percent_of_their_mean_size": 22.5}, "rev-vdW-DF2 against r²SCAN+rVV10": {"on_each_member's_sign": {"agree": 5, "disagree": 0, "too_close_to_tell": 3}, "on_each_pair's_order": {"agree": 24, "disagree": 0, "too_close_to_tell": 4}, "mean_difference": 0.04, "mean_absolute_difference_as_percent_of_the_mean_size": 16.4, "mean_absolute_difference_in_changes_between_members_as_percent_of_their_mean_size": 14.2}, "PBE0-D3(BJ) against r²SCAN+rVV10": {"on_each_member's_sign": {"agree": 5, "disagree": 0, "too_close_to_tell": 3}, "on_each_pair's_order": {"agree": 23, "disagree": 0, "too_close_to_tell": 5}, "mean_difference": 0.0338, "mean_absolute_difference_as_percent_of_the_mean_size": 27.3, "mean_absolute_difference_in_changes_between_members_as_percent_of_their_mean_size": 26.5}}}]}